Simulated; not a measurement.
{"formula": "CaMg6Ag6", "space_group": "Immm", "property": "electric field gradients and quadrupole couplings", "method": {"name": "r²SCAN", "program": "dft", "known_error": "In our tests on 74 crystals, 83 quadrupole couplings of various elements lay typically 10% from the measured ones, and within 25% four times in five, though small ones can be far off."}, "notes": ["The gradients are for atoms at rest. Vzz is the tensor's principal value of largest size. A coupling is the size of eQVzz/h, for the isotope's tabulated quadrupole moment Q (Stone, IAEA, INDC(NDS)-0833, 2021). A site's number counts its element's sites in the structure's order."], "caution": "Some of these results are doubtful; see the notes after them.", "structure": {"cell": {"a": 5.599, "b": 9.525, "c": 9.819}, "sites": [["Ca", "2a", 0, 0, 0], ["Mg", "4g", 0, 0.3428, 0], ["Mg", "4i", 0, 0, 0.3485], ["Mg", "4j", 0.5, 0, 0.1956], ["Ag", "4h", 0, 0.2742, 0.5], ["Ag", "8k", 0.25, 0.25, 0.25]], "relaxed_in": "r²SCAN", "starting_structure": "a calculated one from the Alexandria database"}, "values": {"sites": {"Ca": {"Vzz_1e21_V_per_m2": -0.32, "asymmetry": 0.93, "isotope": "43Ca", "quadrupole_coupling_size_MHz": 0.315, "highest_NQR_line_MHz": 0.061}, "Mg1": {"Vzz_1e21_V_per_m2": 1.02, "asymmetry": 0.39, "Vzz_axis": "along b (along its bonds to Ca and Mg)", "isotope": "25Mg", "quadrupole_coupling_size_MHz": 4.89, "highest_NQR_line_MHz": 1.43}, "Mg2": {"Vzz_1e21_V_per_m2": -0.76, "asymmetry": 0.05, "Vzz_axis": "along b", "isotope": "25Mg", "quadrupole_coupling_size_MHz": 3.66, "highest_NQR_line_MHz": 1.1}, "Mg3": {"Vzz_1e21_V_per_m2": -1.35, "asymmetry": 0.17, "Vzz_axis": "along b", "isotope": "25Mg", "quadrupole_coupling_size_MHz": 6.49, "highest_NQR_line_MHz": 1.94}, "Ag1": {"Vzz_1e21_V_per_m2": -7.05, "asymmetry": 0.64}, "Ag2": {"Vzz_1e21_V_per_m2": -6.23, "asymmetry": 0.97}}}, "ground_state": {"method": "r²SCAN", "program": "dft", "energy_above_hull_meV_per_atom": 49, "magnetic_order": "none"}, "notes_on_the_results": {"notes": ["At Ca, Ag1 and Ag2, a coarser mesh of k-points may change the gradient by up to a quarter, or by 0.04 × 10²¹ V/m² where it is small.", "Where the asymmetry is near 1, Vzz's sign and axis say little."]}, "run_times": {"this_property": ["r²SCAN single point with electric field gradients, 2 runs (13 atoms): 24 s (768 k-points) and 41 s (360 k-points) on 16 vCPUs (Intel Xeon)."]}}